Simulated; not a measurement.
{"formula": "CsHoHgTe3", "space_group": "Cmcm", "property": "effective masses", "method": {"name": "r²SCAN+rVV10 without spin–orbit coupling or phonons, as the bare bands' conductivity masses, averaged over each edge's carriers at 300 K", "program": "Our DFT code and BoltzTraP2 26.3.1", "known_error": "We have no test with 4f electrons in the core, and in our tests against HSE06 with spin–orbit coupling, r²SCAN's mean masses were 8% off for the electrons of 12 semiconductors and 13% off for the holes of nine, which were mostly too light."}, "notes": ["A carrier's mass is the harmonic mean over directions.", "The distance to the next band is the least at one k-point, among the states within 0.1 eV of the edge.", "Spin–orbit coupling on its heavy atoms can change the masses markedly.", "Real 4f levels, which are left out, can lie within the gap, and then take the place of a band edge.", "The remaining notes are on the crystal's structure and ground state.", "Ho is calculated as trivalent, with its 4f electrons held in the core, so their moment and levels are left out. Its PAW file is pslibrary's, regenerated with an added f projector that was set by agreement with VASP.", "The gap in r²SCAN+rVV10 is typically 20 to 30% too narrow, by our tests.", "With spin–orbit coupling a gap in r²SCAN+rVV10 is usually too narrow, so it needn't be nearer the real one than the gap without.", "The ground state's values with spin–orbit coupling are our DFT code's without it, plus the changes that VASP finds in r²SCAN, since our DFT code can't add it with our PAW files that hold 4f electrons in the core."], "caution": "The crystal's structure or ground state is in some doubt; see the notes after the results.", "structure": {"cell": {"a": 4.458, "b": 16.711, "c": 11.695}, "sites": [["Cs", "4c", 0, 0.2494, 0.25], ["Ho", "4a", 0, 0, 0], ["Hg", "4c", 0, 0.5457, 0.25], ["Te", "4c", 0, 0.9359, 0.25], ["Te", "8f", 0, 0.3746, 0.5413]], "relaxed_in": "r²SCAN+rVV10", "starting_structure": "a calculated one from the Alexandria database"}, "values": {"electron_mass_mₑ": 0.37, "electron_masses_by_direction_mₑ": {"along a": 0.21, "along c": 0.43, "along b": 0.96}, "electron_density_of_states_mass_mₑ": 0.39, "effective_density_of_conduction_states_at_300_K_per_cm3": 6.1e+18, "conduction_bottom_at": "Γ", "distance_to_the_next_conduction_band_eV": 0.45, "hole_mass_mₑ": 0.42, "hole_masses_by_direction_mₑ": {"along a": 0.18, "along c": 0.94, "along b": 2.4}, "hole_density_of_states_mass_mₑ": 0.66, "effective_density_of_valence_states_at_300_K_per_cm3": 1.4e+19, "valence_top_at": "Γ", "distance_to_the_next_valence_band_eV": 0.11}, "ground_state": {"method": "r²SCAN+rVV10", "program": "our DFT code", "energy_above_hull_meV_per_atom": 0, "magnetic_order_without_4f_moments": "none"}, "notes_on_the_results": {"notes": ["The remaining notes are on the crystal's structure and ground state.", "The ground state's band edges weren't searched for again with spin–orbit coupling, so its gap with that may be too wide."]}, "run_times": {"this_property": ["Our DFT code, r²SCAN+rVV10 single point with band energies, 6 runs (12 atoms, 24 k-points): from 13 s (bands at 28 k-points) to 56 s (bands at 320 k-points) on 16 vCPUs (Intel Xeon), summing to 2.6 min.", "BoltzTraP2, band interpolation and Boltzmann transport (12 atoms, 5 bands, 484 irreducible k-points): 8 s on 4 vCPUs (Intel Xeon).", "Together these used 42 vCPU-minutes."]}}